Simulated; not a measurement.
{"formula": "Ca2Cu3Si", "space_group": "P6_3/mmc", "property": "relaxed structure and formation energy", "method": {"name": "r²SCAN", "program": "dft", "known_error": "On alloys and other crystals with few anions or none in our tests, it missed measured formation enthalpies by 0.05 eV per atom and volumes by 1.5% on average. Its competing phases and elements may have used any of our builds. Put on one zero, their energies agreed within 0.13 meV per atom in nine of ten, but about one magnetic run in fifty ended in another state."}, "notes": ["A learned potential took the relaxation's first steps, and DFT finished it. No distortion of lower symmetry was looked for, except any that an order of spins or orbitals brings, so the crystal may be unstable against one.", "The hull is built from a list of measured and predicted phases of these elements, in the same method. Most of those were relaxed by a learned potential and then loosely by DFT, which in a few left the potential's cell as it was.", "In our tests the cohesive energies of 22 transition metals missed by 0.4 eV per atom on average, and a compound carries its elements' errors in proportion.", "The states at the Fermi level are averaged over about 0.1 eV.", "The formation energy is relative to fcc Ca, fcc Cu and diamond Si.", "Our list of phases has no other structure of this formula, so none was compared."], "structure": {"cell": {"a": 5.329, "c": 8.29}, "sites": [["Ca", "4f", "1/3", "2/3", 0.0546], ["Cu", "6h", 0.8379, 0.6758, 0.25], ["Si", "2a", 0, 0, 0]], "relaxed_in": "r²SCAN", "before_relaxation": {"source": "a calculated one from the Alexandria database", "space_group": "P6_3/mmc", "cell": {"a": 5.368, "c": 8.358}, "sites": [["Ca", "4f", "1/3", "2/3", 0.0553], ["Cu", "6h", 0.8366, 0.6732, 0.25], ["Si", "2a", 0, 0, 0]]}}, "values": {"formation_energy_eV_per_atom": -0.262, "energy_above_hull_meV_per_atom": 41, "cohesive_energy_eV_per_atom": 3.68, "band_gap_eV": 0.0, "states_at_fermi_level_per_eV_per_atom": 0.42, "unenhanced_sommerfeld_coefficient_mJ_per_K2_per_mol_of_atoms": 0.99, "density_g_per_cm3": 4.87, "volume_Å3_per_atom": 16.99, "magnetic_order": "none", "dimensions_of_bonding": 3, "is_polar": false, "nearest_neighbours_Å": {"Cu–Si": 2.56, "Ca–Cu": 2.98}, "neighbours": {"Ca": "9 Cu (3 at 2.98 and 6 at 3.12 Å), 3 Si at 3.11 Å and 4 Ca (3 at 3.21 and 1 at 3.24 Å)", "Cu": "2 Si at 2.56 Å, 4 Cu (2 at 2.59 and 2 at 2.74 Å) and 6 Ca (2 at 2.98 and 4 at 3.12 Å)", "Si": "6 Cu at 2.56 Å and 6 Ca at 3.11 Å [icosahedron]"}, "lowest_mixture_of_other_formulas": [{"formula": "Ca3Cu2Si2", "space_group": "Pbcm", "share_of_atoms": 0.5, "formation_energy_eV_per_atom": -0.43, "structure_is_by_analogy": true}, {"formula": "CaCu5", "space_group": "P6/mmm", "share_of_atoms": 0.429, "formation_energy_eV_per_atom": -0.115, "structure_is_from": "the Materials Project"}, {"formula": "Ca2Si", "space_group": "Pnma", "share_of_atoms": 0.071, "formation_energy_eV_per_atom": -0.544, "structure_is_from": "the Materials Project"}], "energy_above_that_mixture_meV_per_atom": 41}, "notes_on_the_results": {"notes": ["The relaxed crystal is itself among the listed phases, one built by analogy with a form of Mg₂Cu₃Si.", "No lower state came from starting with parallel or opposed spins."]}, "run_times": {"relaxation_and_ground_state": ["The learned potential PET-MAD, first guess at the structure, which DFT may not use (12 atoms): 10 s on 4 vCPUs (AMD EPYC).", "r²SCAN single point, 10 runs (12 atoms): from 9 s (245 k-points, light settings) to 34 s (245 k-points, spin-polarised, light settings) on 4 vCPUs, summing to 3.3 min.", "r²SCAN single point, 2 runs (24 atoms, 120 k-points, spin-polarised, light settings): 16 to 25 s each on 16 vCPUs (AMD EPYC).", "r²SCAN relaxation (12 atoms, 245 k-points, 5 steps): 9 s on 16 vCPUs (AMD EPYC).", "r²SCAN single point with band energies (12 atoms, 320 k-points, bands at 112 k-points): 11 s on 16 vCPUs (AMD EPYC).", "Together these used 30 vCPU-minutes."]}}